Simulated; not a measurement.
{"formula": "MgFe4(PO4)4", "space_group": "P-1", "property": "magnetic ground state among collinear orders", "method": {"name": "r²SCAN+U (U = 2.5 eV on Fe)", "program": "dft", "known_error": "On oxides and halides with a U in our tests, it told rightly whether a magnet has a net moment or is an antiferromagnet in 158 of 184, missed measured ordered moments by 0.3 μB on average, and gave an order to 10 of 11 that really have none. Its competing phases and elements may have used any of our builds. Put on one zero, their energies agreed within 0.13 meV per atom in nine of ten, but about one magnetic run in fifty ended in another state."}, "notes": ["The moments are spins alone, and a site's is that within a sphere whose radius is about 0.4 of its atom's shortest bond.", "A label such as Fe1 counts that element's sites, in the structure's order.", "In our tests on oxides, the gap in r²SCAN with a U missed measured ones by 0.5 eV on average, and was about as often too wide as too narrow."], "caution": "Some of these results are doubtful; see the notes after them.", "structure": {"cell": {"a": 5.285, "b": 7.74, "c": 8.659, "alpha": 85.93, "beta": 86.26, "gamma": 73.47}, "sites": [["Mg", "1a", 0, 0, 0], ["Fe", "2i", 0.0452, 0.2072, 0.4769], ["Fe", "2i", 0.4321, 0.3118, 0.9763], ["P", "2i", 0.1055, 0.695, 0.1832], ["P", "2i", 0.3622, 0.8115, 0.6885], ["O", "2i", -0.0095, 0.3475, 0.6522], ["O", "2i", 0.127, 0.2375, 0.9278], ["O", "2i", 0.1889, 0.969, 0.5851], ["O", "2i", 0.2341, 0.8516, 0.1713], ["O", "2i", 0.2448, 0.6592, 0.6512], ["O", "2i", 0.3145, 0.5329, 0.1169], ["O", "2i", 0.3172, 0.8531, 0.86], ["O", "2i", 0.3456, 0.2246, 0.3574]], "relaxed_in": "r²SCAN+U (U = 2.5 eV on Fe)", "starting_structure": "a calculated one from the Alexandria database"}, "values": {"magnetic_order": "antiferromagnetic", "kind_of_order_is_decided_in_this_method": true, "net_moment_μB_per_formula_unit": 0.0, "site_moments_μB": {"Fe1": [3.87, -3.87], "Fe2": [3.34, -3.34], "O1": [0.11, -0.11], "O2": [0.04, -0.04], "O5": [0.11, -0.11], "O6": [0.04, -0.04], "O8": [0.1, -0.1]}, "list_of_orders": [{"order": "the ground state's order (spins opposed in none of the Fe2–Fe2 pairs at 3.25 Å, all of the Fe1–Fe1 pairs at 3.36 Å, none at 4.47 Å and all of the Fe2–Fe2 pairs at 4.68 Å)", "energy_meV_per_magnetic_atom": -17.9}, {"order": "spins opposed in none of the Fe2–Fe2 pairs at 3.25 Å, all of the Fe1–Fe1 pairs at 3.36 Å, all at 4.47 Å and all of the Fe2–Fe2 pairs at 4.68 Å", "energy_meV_per_magnetic_atom": -17.4}, {"order": "spins opposed in all of the Fe2–Fe2 pairs at 3.25 Å, all of the Fe1–Fe1 pairs at 3.36 Å, all at 4.47 Å and none of the Fe2–Fe2 pairs at 4.68 Å", "energy_meV_per_magnetic_atom": -16.7}, {"order": "parallel spins", "energy_meV_per_magnetic_atom": 0}]}, "ground_state": {"method": "r²SCAN+U", "program": "dft", "energy_above_hull_meV_per_atom": 85}, "notes_on_the_results": {"notes": ["By their coarse meshes of k-points, the list's energies can be several meV off.", "Spins are parallel out to 3.25 Å, and opposed in all of the Fe1–Fe1 pairs at 3.37 Å and in none at 4.46 Å. The spins form (1 1 −1) layers 1.9 to 2.2 Å apart, two up and two down.", "This is the lowest state found from 35 collinear starts. The list's distances and energies, per Fe, are from rougher runs with fewer k-points, on the structure relaxed from parallel spins. With the two compared states relaxed and with the full k-points, this state lies 18.5 meV per Fe below parallel spins. The list leaves out further states, from −16.6 up.", "The electrons with a U may settle in several states, and this is the lowest that a search found in this cell."]}}